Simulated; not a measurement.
{"formula": "WMoNiB2", "space_group": "Imm2", "property": "surface energy and work function", "of": {"face": "(0 0 1)", "terminations": ["Mo, with W at 0.70 Å beneath it as cut", "NiB2, with W at 1.41 Å beneath it as cut"]}, "method": {"name": "r²SCAN on a slab", "program": "dft", "known_error": "In our r²SCAN tests, work functions were 0.2 eV too low on average and up to 0.7 (37 faces of 16 crystals), and five elements' mean surface energies within 21% of measurement; compounds' are untested."}, "notes": ["The slab has no spin, so any moment that Ni would take up at the face is left out.", "The surface stress is rough: in our test on one face of a metal, it went from 0.8 to 1.9 N/m with the mesh and the thickness.", "The slab's two sides differ, so its energy and stress are their means, and any pair of numbers is in the order of the terminations.", "The slab is bare and stoichiometric. A learned potential (PET-OMat) chose its cut and starting positions, from which r²SCAN relaxed it, with its middle held. A reconstruction may have been missed, and no other thickness was tried.", "The values leave out spin–orbit coupling."], "structure": {"cell": {"a": 3.183, "b": 4.542, "c": 7.07}, "sites": [["W", "2a", 0, 0, 0], ["Mo", "2a", 0, 0, 0.4003], ["Ni", "2b", 0, 0.5, 0.2002], ["B", "4d", 0, 0.2965, 0.7]], "relaxed_in": "r²SCAN", "starting_structure": "a calculated one from the Open Quantum Materials Database", "slab": {"atoms": 20, "thickness_A": 14.1, "surface_cell": {"a": 3.18, "b": 4.54, "gamma": 90.0}}}, "values": {"mean_surface_energy_J_per_m2": 3.66, "work_function_eV": [4.64, 5.18], "mean_tensile_surface_stress_averaged_over_directions_N_per_m": 3.4, "outer_atoms_move_out_from_slab_middle_A": [{"Mo": -0.12}, {"B": -0.17, "Ni": -0.06}]}, "ground_state": {"method": "r²SCAN", "program": "dft", "energy_above_hull_meV_per_atom": 0, "magnetic_order": "none"}, "notes_on_the_results": {"notes": ["The cut breaks 27.7 Mo–B (2.32 Å), 13.8 Mo–Ni (2.68 Å), 13.8 W–B (2.51 Å), 13.8 W–Ni (2.65 Å) and 6.9 W–Mo (2.83 Å) bonds per nm², for the two new faces together.", "Another cut of this face gives 3.76 J/m², as the mean of its two sides."]}, "run_times": {"this_property": ["The learned potential PET-OMat, first guess at the structure, which DFT may not use (5 atoms): 7 s on 4 vCPUs (AMD EPYC).", "The learned potential PET-OMat, screening and relaxations of candidate slabs, 3 runs (at most 112 atoms): from 29 s (1 face) to 1.7 min (12 faces) on 16 vCPUs, summing to 2.8 min.", "r²SCAN relaxation in a fixed cell, 5 runs (cell with vacuum): from 19 s (20 atoms, 96 k-points, 5 steps) to 67 s (30 atoms, 63 k-points, 7 steps) on 16 vCPUs (AMD EPYC), summing to 3.1 min.", "r²SCAN single point, 7 runs: from 9 s (5 atoms, 17×17×17 k-mesh) to 68 s (30 atoms, 130 k-points, cell with vacuum) on 16 vCPUs (AMD EPYC), summing to 4.0 min.", "r²SCAN single point, 2 runs (5 atoms): 65 s (3,876 k-points) and 72 s (4,030 k-points) on 4 vCPUs (AMD EPYC).", "Together these used 2.8 vCPU-hours.", "These runs were for 5 cuts of its faces together."]}}